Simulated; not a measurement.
{"formula": "BaRh2As2", "space_group": "I4/mmm", "property": "shifts of the vibrations at Γ with pressure", "method": {"name": "harmonic modes at Γ, from force constants by perturbation theory in r²SCAN, in cells with 2% less and more volume, with the shape and atoms relaxed", "program": "The DFT code, with our own scripts for the modes and their slopes", "known_error": "In our only test on a metal, Sb, the slope was nearly twice the measured one, while in 14 insulators without moments, half of 62 measured slopes, all under 10 cm⁻¹ per GPa, were met within 0.4."}, "notes": ["A Grüneisen parameter is −d ln ν/d ln V, and a slope is that times the frequency over the bulk modulus, both at zero pressure and 0 K.", "In our tests, two codes' Grüneisen parameters differed by up to 0.15 for lines above 170 cm⁻¹, and mostly by up to 0.4 for those from 90 to 150, and none under 90 was compared. For a line near 90 cm⁻¹ that pressure softens fast, they were −5.9 and −4.4.", "In our tests on 20 non-magnetic metals in r²SCAN, 1.5 times the k-points along each axis changed the highest line's Grüneisen parameter by 3% or less in 18, and by 10 and 14% in the other two.", "The k-points can move a metal's low modes far: in our tests a denser mesh raised one by half in one metal, and made a large imaginary one real in another."], "caution": "Some of these results are doubtful; see the notes after them.", "structure": {"cell": {"a": 4.052, "c": 13.034}, "sites": [["Ba", "2a", 0, 0, 0], ["Rh", "4d", 0, 0.5, 0.25], ["As", "4e", 0, 0, 0.355]], "relaxed_in": "r²SCAN", "starting_structure": "a calculated one from the Materials Project"}, "values": {"highest_mode_slope_cm-1_per_GPa": 4.2, "highest_mode_gruneisen_parameter": 1.4, "least_gruneisen_parameter_of_modes_from_50_cm-1": 0.9, "modes": [{"frequency_cm-1": 80, "symmetry": "Eu", "allowed_in": "infrared", "gruneisen_parameter": 3.1, "slope_cm-1_per_GPa": 3.1, "kinetic_energy_and_motion": "Ba 72%, Rh 21%"}, {"frequency_cm-1": 96, "symmetry": "A2u", "allowed_in": "infrared", "gruneisen_parameter": 3.3, "slope_cm-1_per_GPa": 3.9, "kinetic_energy_and_motion": "Ba 72%, Rh 18%"}, {"frequency_cm-1": 131, "symmetry": "Eg", "allowed_in": "Raman", "gruneisen_parameter": 1.0, "slope_cm-1_per_GPa": 1.6, "kinetic_energy_and_motion": "As 73%, Rh 27%"}, {"frequency_cm-1": 155, "symmetry": "B1g", "allowed_in": "Raman", "gruneisen_parameter": 0.9, "slope_cm-1_per_GPa": 1.8, "kinetic_energy_and_motion": "Rh 100%"}, {"frequency_cm-1": 223, "symmetry": "Eu", "allowed_in": "infrared", "gruneisen_parameter": 0.98, "slope_cm-1_per_GPa": 2.7, "kinetic_energy_and_motion": "As 62%, Rh 37%; stretches Rh–As"}, {"frequency_cm-1": 223, "symmetry": "A2u", "allowed_in": "infrared", "gruneisen_parameter": 1.2, "slope_cm-1_per_GPa": 3.3, "kinetic_energy_and_motion": "As 60%, Rh 40%; stretches Rh–As"}, {"frequency_cm-1": 235, "symmetry": "A1g", "allowed_in": "Raman", "gruneisen_parameter": 0.9, "slope_cm-1_per_GPa": 2.6, "kinetic_energy_and_motion": "As 100%"}, {"frequency_cm-1": 244, "symmetry": "Eg", "allowed_in": "Raman", "gruneisen_parameter": 1.4, "slope_cm-1_per_GPa": 4.2, "kinetic_energy_and_motion": "Rh 73%, As 27%; stretches Rh–As"}], "bulk_modulus_GPa": 81, "percent_change_of_axes_for_1_percent_of_volume": {"a": 0.25, "c": 0.5}}, "ground_state": {"method": "r²SCAN", "program": "dft", "energy_above_hull_meV_per_atom": 0, "magnetic_order": "none"}, "notes_on_the_results": {"notes": ["If it's really a metal, free electrons largely hide the infrared lines.", "A separate calculation of its harmonic spectrum, by frozen waves, found no imaginary mode at its own wavevectors."]}, "run_times": {"this_property": ["r²SCAN relaxation in a fixed cell, 7 runs (5 atoms, 800 k-points): from 12 s (2 steps) to 20 s (3 steps) on 4 vCPUs (AMD EPYC), summing to 1.9 min.", "r²SCAN DFPT Γ-point phonons with their ground state, 3 runs (5 atoms, 800 k-points): 1.9 to 2.6 min each on 16 vCPUs (AMD EPYC), summing to 6.7 min.", "Together these used 1.9 vCPU-hours."]}}